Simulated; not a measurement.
{"formula": "Dy2Fe3Si5", "space_group": "P4/mnc", "property": "magnetic ground state among collinear orders", "method": {"name": "r²SCAN", "program": "our DFT code", "known_error": "On metals of V to Ni other than oxides and halides in our tests, it told rightly whether a magnet has a net moment or is an antiferromagnet in 82 of 96, made strong magnets' net moments 14% too large on average, and gave moments to 13 of 22 that have no magnetic order. Its competing phases and elements may have used any of our builds. Put on one zero, their energies agreed within 0.13 meV per atom in nine of ten, but about one magnetic run in fifty ended in another state."}, "notes": ["The moments are spins alone, and a site's is that within a sphere whose radius is about 0.4 of its atom's shortest bond.", "A label such as Fe1 counts that element's sites, in the structure's order.", "Dy is calculated as trivalent, with its 4f electrons held in the core, so their moment and levels are left out. Its PAW file is pslibrary's, regenerated with an added f projector that was set by agreement with VASP.", "r²SCAN puts the magnetic metals Cr, Fe and Co too low in energy beside many of their compounds, so one that has been made can seem unstable, most of all where that element is among its competing phases.", "Plain r²SCAN's moments in the antiferromagnetic metals that we tested were about right where the measured ones are large, but 1 to 2 μB too high where those are about 2 μB or less. Plain r²SCAN also gives moments, small or large, to many metals that have no magnetic order."], "caution": "Some of these results are doubtful; see the notes after them.", "values": {"magnetic_order_without_4f_moments": "antiferromagnetic", "kind_of_order_is_decided_in_this_method": true, "net_moment_without_4f_moments_μB_per_formula_unit": 0.0, "site_moments_without_4f_moments_μB": {"Fe1": [0.31, -0.31, 0.21, -0.21], "Fe2": [0.9, -0.9, 0.82, -0.82]}, "list_of_orders": [{"order": "the ground state's order (spins opposed in none of the Fe1–Fe1 pairs at 2.74 Å, half of the Fe2–Fe2 pairs at 2.78 Å, half of the Fe1–Fe2 pairs at 4.10 Å and half of the Fe1–Fe1 pairs at 7.28 Å)", "energy_meV_per_magnetic_atom": -11.3}, {"order": "spins opposed in all of the Fe1–Fe1 pairs at 2.74 Å, half of the Fe2–Fe2 pairs at 2.78 Å, half of the Fe1–Fe2 pairs at 4.10 Å and none of the Fe1–Fe1 pairs at 7.28 Å", "energy_meV_per_magnetic_atom": -8.1}, {"order": "spins opposed in all of the Fe1–Fe1 pairs at 2.74 Å, all of the Fe2–Fe2 pairs at 2.78 Å, half of the Fe1–Fe2 pairs at 4.10 Å and none of the Fe1–Fe1 pairs at 7.28 Å", "energy_meV_per_magnetic_atom": -8.0}, {"order": "parallel spins", "energy_meV_per_magnetic_atom": 0}]}, "structure": {"cell": {"a": 10.292, "c": 5.483}, "sites": [["Dy", "8h", 0.0687, 0.2371, 0], ["Fe", "4d", 0, 0.5, 0.25], ["Fe", "8h", 0.3542, 0.624, 0], ["Si", "4e", 0, 0, 0.2739], ["Si", "8g", 0.1779, 0.6779, 0.25], ["Si", "8h", 0.1787, 0.4799, 0]], "relaxed_in": "r²SCAN", "starting_structure": "a calculated one from the Materials Project"}, "ground_state": {"method": "r²SCAN", "program": "our DFT code", "energy_above_hull_meV_per_atom": 1}, "notes_on_the_results": {"notes": ["By their coarse meshes of k-points, the list's energies can be several meV off.", "Spins are opposed in half of the Fe2–Fe2 pairs at 2.78 Å and in all at 3.94 Å.", "This is the lowest state found from 54 collinear starts. The list's distances and energies, per magnetic atom, are from rougher runs with fewer k-points, on the structure relaxed from parallel spins. With the full k-points, and relaxed only where that promised a gain, this state lies 11.2 meV per magnetic atom below parallel spins. Relaxing this order promised next to no gain, so its structure is the one to which the parallel start relaxed. The list leaves out further states, from −7.9 up. The atoms that count as magnetic here are 2/3 of the Fe."]}}